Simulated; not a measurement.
{"formula": "La2PtGe3", "space_group": "Fmmm", "property": "Bader charges", "method": {"name": "r²SCAN, with Bader's analysis of the density", "program": "our DFT code", "known_error": "In our tests on over 100 crystals, our DFT code's and VASP's mean charges of an element differed by 0.01 e in the median, and by about 0.3 e at most, in perchlorates, where our DFT code's match a calculation with all the electrons."}, "notes": ["Sites are numbered by element in the order of the structure's list, and are given only where an element's atoms differ by 0.05 e or more.", "A Bader charge is not an oxidation state: in a salt it's usually smaller, and in an alloy it also counts how the atoms share the space.", "Our own script averages the atoms' charges, and gives any maximum of the density on a bond between two like atoms of a non-metal or metalloid to those atoms.", "Electrons between the atoms, as in an electride, count as an atom's unless the density has a maximum there.", "The values leave out spin–orbit coupling."], "values": {"mean_charges_e": {"La": 1.57, "Pt": -1.36, "Ge": -0.59}, "charges_of_unlike_sites_e": {"La1": 1.61, "La2": 1.53}, "mean_basin_volumes_Å3": {"La": 22.6, "Pt": 26.9, "Ge": 22.5}}, "structure": {"cell": {"a": 8.565, "b": 8.814, "c": 14.794}, "sites": [["La", "8f", 0.25, 0.25, 0.25], ["La", "8h", 0, 0.2489, 0], ["Pt", "8i", 0, 0, 0.3339], ["Ge", "8i", 0, 0, 0.1683], ["Ge", "16n", 0.2484, 0, 0.4159]], "relaxed_in": "r²SCAN", "starting_structure": "a calculated one from the Alexandria database"}, "ground_state": {"method": "r²SCAN", "program": "our DFT code", "energy_above_hull_meV_per_atom": 0, "magnetic_order": "none"}, "run_times": {"this_property": ["Our DFT code, r²SCAN single point with Bader charges (12 atoms, 360 k-points): 17 s on 16 vCPUs (AMD EPYC)."]}}